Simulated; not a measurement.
{"formula": "La2Rh3AgSb4", "space_group": "P-4m2", "property": "electric field gradients and quadrupole couplings", "method": {"name": "r²SCAN", "program": "dft", "known_error": "In our tests on 74 crystals, 83 quadrupole couplings of various elements lay typically 10% from the measured ones, and within 25% four times in five, though small ones can be far off."}, "notes": ["The gradients are for atoms at rest. Vzz is the tensor's principal value of largest size. A coupling is the size of eQVzz/h, for the isotope's tabulated quadrupole moment Q (Stone, IAEA, INDC(NDS)-0833, 2021). A site's number counts its element's sites in the structure's order.", "Spin–orbit coupling is left out, which can move the gradients at and beside Sb. In our tests it moved some heavy elements' by next to nothing, and Bi's in Bi₂Se₃ by over half."], "caution": "Some of these results are doubtful; see the notes after them.", "values": {"sites": {"La": {"Vzz_1e21_V_per_m2": -2.25, "asymmetry": 0.53, "isotope": "139La", "quadrupole_coupling_size_MHz": 11.2, "highest_NQR_line_MHz": 2.33}, "Rh1": {"Vzz_1e21_V_per_m2": -2.35, "asymmetry": 0.0}, "Rh2": {"Vzz_1e21_V_per_m2": -3.82, "asymmetry": 0.11}, "Ag": {"Vzz_1e21_V_per_m2": -1.22, "asymmetry": 0.0}, "Sb1": {"Vzz_1e21_V_per_m2": -14.0, "asymmetry": 0.0, "Vzz_axis": "along c", "isotope": "121Sb", "quadrupole_coupling_size_MHz": 184, "highest_NQR_line_MHz": 55.3}, "Sb2": {"Vzz_1e21_V_per_m2": -14.6, "asymmetry": 0.0, "Vzz_axis": "along c", "isotope": "121Sb", "quadrupole_coupling_size_MHz": 192, "highest_NQR_line_MHz": 57.5}, "Sb3": {"Vzz_1e21_V_per_m2": -3.41, "asymmetry": 0.77, "Vzz_axis": "at right angles to c", "isotope": "121Sb", "quadrupole_coupling_size_MHz": 44.8, "highest_NQR_line_MHz": 12.3}}}, "structure": {"cell": {"a": 4.617, "c": 10.539}, "sites": [["La", "2g", 0, 0.5, 0.2506], ["Rh", "1a", 0, 0, 0], ["Rh", "2g", 0, 0.5, 0.6154], ["Ag", "1b", 0.5, 0.5, 0], ["Sb", "1c", 0.5, 0.5, 0.5], ["Sb", "1d", 0, 0, 0.5], ["Sb", "2g", 0, 0.5, 0.8615]], "relaxed_in": "r²SCAN", "starting_structure": "a calculated one from the Alexandria database"}, "ground_state": {"method": "r²SCAN", "program": "dft", "energy_above_hull_meV_per_atom": 37, "magnetic_order": "none"}, "notes_on_the_results": {"notes": ["By Löwdin's projections, Sb1's p orbital along the axis of Vzz holds 1.24 electrons, and the two across it 1.06 each on average; Sb2's p orbital along the axis of Vzz holds 1.25 electrons, and the two across it 1.05 each on average; Sb3's p orbital along the axis of Vzz holds 1.22 electrons, and the two across it 1.22 each on average. These counts move charge from anions to cations, so they compare only between sites with like neighbours, and to about 0.03 electron. In our tests an imbalance of under 0.2 electron followed the gradient poorly.", "At La, Rh1, Rh2 and Ag, a coarser mesh of k-points may change the gradient by up to a quarter, or by 0.04 × 10²¹ V/m² where it is small."]}, "run_times": {"this_property": ["r²SCAN single point with electric field gradients (10 atoms, 1,800 k-points): 30 s on 16 vCPUs (AMD EPYC).", "r²SCAN single point with electric field gradients (10 atoms, 784 k-points): 65 s on 4 vCPUs (AMD EPYC).", "r²SCAN single point (10 atoms, 384 k-points): 55 s on 4 vCPUs (AMD EPYC).", "Together these used 16 vCPU-minutes."]}}